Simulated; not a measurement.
{"formula": "Ag2AlSbTe4", "space_group": "I-4", "property": "dielectric response", "method": {"name": "r²SCAN perturbation theory for the field, and r²SCAN+rVV10 finite displacements for the vibrations, at 0 K", "program": "dft"}, "notes": ["In our tests on crystals that have gaps under 1.5 eV and no Pb or Bi, the electronic permittivity was up to 40% off.", "The indices and the reflectance, at normal incidence, hold well below the gap and above the vibrations, and the polarisability is by Clausius and Mossotti's relation. A single permittivity is a mean over directions, and the single index and the reflectance follow from the mean electronic permittivity. The principal indices are listed lowest first, and the birefringence is their spread.", "Tensors have x along a and y in the plane of a and b, and a Born tensor is that of the atom at its site's listed position, with a row for each direction of the field. An element's sites are numbered in the structure's order.", "The listed frequencies are harmonic, at Γ and transverse, with each degenerate set given once. Stability away from Γ wasn't calculated.", "The values leave out spin–orbit coupling.", "The remaining notes are on the crystal's structure and ground state.", "r²SCAN+rVV10 puts Cu's and Ag's filled d levels too high, so such a compound's gap is typically 0.6 to 1.1 eV too narrow, and can close.", "With spin–orbit coupling a gap in r²SCAN+rVV10 is usually too narrow, so it needn't be nearer the real one than the gap without."], "caution": "Some of these results are doubtful; see the notes after them.", "values": {"static_permittivity": 20.9, "electronic_permittivity": 10.9, "ionic_permittivity": 9.93, "refractive_index": 3.31, "principal_refractive_indices": [3.292, 3.292, 3.335], "birefringence": 0.042, "reflectance_below_the_gap": 0.287, "electronic_polarisability_Å3_per_formula_unit": 49.0, "static_permittivity_tensor": [[23.6, 0, 0], [0, 23.6, 0], [0, 0, 15.5]], "electronic_permittivity_tensor": [[10.8, 0, 0], [0, 10.8, 0], [0, 0, 11.1]], "born_charges_e": [{"site": "Ag1", "mean": 1.18, "tensor": [[1.22, -0.06, 0], [0.06, 1.22, 0], [0, 0, 1.09]]}, {"site": "Ag2", "mean": 1.13, "tensor": [[1.23, -0.06, 0], [0.06, 1.23, 0], [0, 0, 0.94]]}, {"site": "Al", "mean": 2.51, "tensor": [[2.09, 1.16, 0], [-1.16, 2.09, 0], [0, 0, 3.35]]}, {"site": "Sb", "mean": 2.61, "tensor": [[2.42, 0.01, 0], [-0.01, 2.42, 0], [0, 0, 2.98]]}, {"site": "Te", "mean": -1.86, "tensor": [[-2.1, 0.19, 1.5], [0.71, -1.38, -0.53], [1.25, -0.17, -2.09]]}], "infrared_active_frequencies_cm-1": [16, 41, 48, 48, 107, 118, 124, 128, 133, 136, 284, 292], "permittivity_that_each_adds": [6.23, 0.18, 0.03, 0.74, 0.08, 0.12, 0.47, 0.71, 0.59, 0.06, 0.34, 0.37], "other_optical_frequencies_cm-1": [115, 117, 139], "highest_polar_longitudinal_frequency_cm-1": 300}, "structure": {"cell": {"a": 6.465, "c": 12.782}, "sites": [["Ag", "2a", 0, 0, 0], ["Ag", "2c", 0, 0.5, 0.25], ["Al", "2b", 0, 0, 0.5], ["Sb", "2d", 0, 0.5, 0.75], ["Te", "8g", 0.2242, 0.2533, 0.3861]], "relaxed_in": "r²SCAN+rVV10", "starting_structure": "a calculated one from the Alexandria database"}, "ground_state": {"method": "r²SCAN+rVV10", "program": "dft", "energy_above_hull_meV_per_atom": 121, "magnetic_order": "none"}, "notes_on_the_results": {"notes": ["The least direct gap is only 1.08 eV in r²SCAN+rVV10, whose gaps are usually too narrow, so the electronic permittivity and the figures that grow with it may be too large. In our tests r²SCAN's ε∞ was 7% above measurement in GaAs, but 29% in Cu₂O, whose band edge has d states.", "Of the 9.93 that the ions add to the mean permittivity, 6.23 comes from the vibration at 16 cm⁻¹ (kinetic energy 48% Te and 44% Ag). The polar vibrations' mean frequency, weighted by what each adds and taken over inverse squares, is 20 cm⁻¹.", "The lowest optical vibration's kinetic energy is 48% Te and 44% Ag, and the highest one's 89% Al and 11% Te.", "The lowest frequency is too near zero to tell whether the crystal would distort, since for such a vibration a real one under 20 cm⁻¹ can't be told from an imaginary one.", "In this method a strain lowers the structure's energy, so it is mechanically unstable, and these values are for it undistorted."], "on_the_method": {"known_error": "In our tests against measurements, in r²SCAN, electronic permittivities over 5, in transition metals' compounds, were typically 16% too high (12 crystals), and static ones from 20 to 40 were 16% off (20, mostly measured at room temperature)."}}, "run_times": {"this_property": ["r²SCAN+rVV10 finite-difference Γ-point phonons with their ground state, 2 runs (8 atoms): 2.4 min (5×5×5 k-mesh) and 6.8 min (432 k-points) on 16 vCPUs (Intel Xeon).", "r²SCAN DFPT permittivity and Born charges with their ground state (8 atoms, 5×5×5 k-mesh, further k-points of its own for the field's response): 34 s on 16 vCPUs (AMD EPYC).", "Together these used 2.6 vCPU-hours."]}}